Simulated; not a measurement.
{"formula": "Sc9In2Ga", "space_group": "P4/mmm", "property": "electric field gradients and quadrupole couplings", "method": {"name": "r²SCAN", "program": "dft", "known_error": "In our tests on 74 crystals, none a known magnet or with a U, 83 quadrupole couplings lay typically 10% from the measured ones, but small ones can be far off, and in four salts with nearly degenerate d orbitals Fe's Mössbauer splittings were mostly 1.6 to 3 times too large."}, "notes": ["The gradients are for atoms at rest. Vzz is the tensor's principal value of largest size. A coupling is the size of eQVzz/h, for the isotope's tabulated quadrupole moment Q (Stone, IAEA, INDC(NDS)-0833, 2021). A site's number counts its element's sites in the structure's order.", "Spin–orbit coupling is left out, which can move the gradients at and beside In. In our tests it moved some heavy elements' by next to nothing, and Bi's in Bi₂Se₃ by over half.", "The gradients are those of the magnetic state, whose order, uneven filling of the orbitals or slight distortion can give a site a gradient or an asymmetry that the structure's symmetry forbids. Where it makes a site's atoms differ, the largest is given. An NQR line leaves out the hyperfine field of that order, which would split it.", "The remaining notes are on the crystal's structure and ground state.", "r²SCAN can give a metal moments that are too large, or that the real one lacks, and can choose the wrong order."], "caution": "Some of these results are doubtful; see the notes after them.", "values": {"sites": {"Sc1": {"Vzz_1e21_V_per_m2": -2.05, "asymmetry": 0.0, "isotope": "45Sc", "quadrupole_coupling_size_MHz": 10.9, "highest_NQR_line_MHz": 2.34}, "Sc2": {"Vzz_1e21_V_per_m2": -1.62, "asymmetry": 0.03, "isotope": "45Sc", "quadrupole_coupling_size_MHz": 8.61, "highest_NQR_line_MHz": 1.84}, "Sc3": {"Vzz_1e21_V_per_m2": -1.3, "asymmetry": 0.0, "isotope": "45Sc", "quadrupole_coupling_size_MHz": 6.9, "highest_NQR_line_MHz": 1.48}, "Sc4": {"Vzz_1e21_V_per_m2": -1.47, "asymmetry": 0.03, "isotope": "45Sc", "quadrupole_coupling_size_MHz": 7.83, "highest_NQR_line_MHz": 1.68}, "In": {"Vzz_1e21_V_per_m2": 0.38, "asymmetry": 0.0, "isotope": "115In", "quadrupole_coupling_size_MHz": 7.04, "highest_NQR_line_MHz": 1.17}, "Ga": {"Vzz_1e21_V_per_m2": -0.59, "asymmetry": 0.0, "Vzz_axis": "along c", "isotope": "69Ga", "quadrupole_coupling_size_MHz": 2.45, "highest_NQR_line_MHz": 1.22}}}, "structure": {"cell": {"a": 4.482, "c": 13.439}, "sites": [["Sc", "1a", 0, 0, 0], ["Sc", "2e", 0, 0.5, 0.5], ["Sc", "2g", 0, 0, 0.3304], ["Sc", "4i", 0, 0.5, 0.1602], ["In", "2h", 0.5, 0.5, 0.3308], ["Ga", "1c", 0.5, 0.5, 0]], "relaxed_in": "r²SCAN", "starting_structure": "a calculated one from the Alexandria database"}, "ground_state": {"method": "r²SCAN", "program": "dft", "energy_above_hull_meV_per_atom": 32, "magnetic_order": "ferromagnetic"}, "notes_on_the_results": {"notes": ["By Löwdin's projections, Ga's p orbital along the axis of Vzz holds 1.01 electrons, and the two across it 1.00 each on average. These counts move charge from anions to cations, so they compare only between sites with like neighbours, and to about 0.03 electron. In our tests an imbalance of under 0.2 electron followed the gradient poorly.", "At Sc1, Sc2, Sc3, Sc4 and In, a coarser mesh of k-points may change the gradient by up to a quarter, or by 0.04 × 10²¹ V/m² where it is small."]}, "run_times": {"this_property": ["r²SCAN single point with electric field gradients, 2 runs (12 atoms, spin-polarised): 26 s (324 k-points) and 34 s (726 k-points) on 16 vCPUs (AMD EPYC).", "r²SCAN single point (12 atoms, 384 k-points, spin-polarised): 28 s on 16 vCPUs (AMD EPYC).", "Together these used 23 vCPU-minutes."]}}